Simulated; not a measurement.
{"formula": "YSc(BO3)2", "space_group": "R-3", "property": "band gap", "method": {"name": "HSE06, without phonons or spin–orbit coupling, but for the values that name the coupling", "program": "dft"}, "notes": ["Coordinates of k are in the reciprocal axes of the conventional cell."], "structure": {"cell": {"a": 4.869, "c": 15.94}, "sites": [["Y", "3a", 0, 0, 0], ["Sc", "3b", 0, 0, 0.5], ["B", "6c", 0, 0, 0.245], ["O", "18f", 0.0194, 0.292, 0.2463]], "relaxed_in": "r²SCAN", "starting_structure": "a calculated one from the Materials Project"}, "values": {"band_gap_eV": 6.61, "gap_type": "direct", "valence_top_at": "zone-boundary point k = (0, 0.5, 1)", "conduction_bottom_at": "zone-boundary point k = (0, 0.5, 1)", "least_direct_gap_eV": 6.61, "band_gap_with_spin_orbit_eV": 6.61}, "ground_state": {"method": "r²SCAN", "program": "dft", "energy_above_hull_meV_per_atom": 11, "band_gap_eV": 5.16, "magnetic_order": "none"}, "notes_on_the_results": {"notes": ["Spin–orbit coupling doesn't change the gap in r²SCAN on this structure, and so is taken not to change HSE06's."], "on_the_method": {"known_error": "In our tests on 19 crystals other than halides to which it gave over 6 eV, HSE06 missed the measured gap, mostly an edge of absorption, by 0.65 eV on average, and was usually too narrow."}}, "run_times": {"this_property": ["HSE06 single point (10 atoms, 4×4×4 k-mesh): 5 s on 16 vCPUs (AMD EPYC).", "r²SCAN+SOC single point with band energies (10 atoms, 98 k-points, with a search for the band edges over many further k-points): 9 s on 16 vCPUs (AMD EPYC).", "Together these used 3.7 vCPU-minutes.", "Of these, the runs added for a study of the band edges with spin–orbit coupling (methods run: r²SCAN+SOC) used 2.4 vCPU-minutes.", "A calculation may also rest on runs that weren't added for it."]}}